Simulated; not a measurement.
{"material": "GaN with Zn on 4.17% of the cation sites and Hf on 4.17% of the cation sites, stress-free", "series": ["Wurtzites with 2 Zn on cation sites and 2 Hf on cation sites, in a cell of 48 formula units, stress-free: the host changes", "GaN with 2 X on cation sites and 2 Hf on cation sites, in a cell of 48 formula units, stress-free: the element X changes", "GaN with 2 Zn on cation sites and 2 X on cation sites, in a cell of 48 formula units, stress-free: the element X changes", "GaN with n Zn on cation sites and n Hf on cation sites, in a cell of 48 formula units, stress-free: the number n changes"], "method": "Plane-wave PAW DFT in our DFT code, with static nuclei, in a neutral periodic cell of 48 formula units, Ga44Zn2Hf2N48. Structures were searched with the learned potential PET-MAD, which also proposed the steps, and relaxed on r²SCAN+rVV10's forces at the k-point (¼, ¼, ¼). Values in r²SCAN, PBEsol and LDA are each relaxed again in that functional, on its own lattice, and HSE06's are single points on the r²SCAN+rVV10 structures. Energies, gaps and charges are taken on four k-points that include Γ, after a search for lower electronic states, which also tries spin in the main method, and in the others if the gap is narrow. A gap is between the last filled and the first empty level there, a defect's included. The smooth cutoff is centred at 570 eV, or 510 eV in HSE06. The cell's size and c/a are free, and it keeps its hexagonal or cubic shape. The cations are in one fixed quasi-random arrangement. Coordinations are Hoppe's effective ones, with their weighted bond lengths. The layered structure is the wurtzite's own cell, relaxed with each column's mean buckling held at zero, so it needn't be a minimum. Rock salt and zinc blende have a quasi-random arrangement of their own. Two cells' levels are lined up by the mean electrostatic potential at their N atoms. There is no vibrational, surface or interface energy.", "known_errors": ["The checks against measurements give mean differences, for r²SCAN+rVV10 unless another method is named. Our marks were set beforehand. A value's is in brackets, and changes between compositions or stresses have to be within 50% of their size, with 80% going the right way.", "The lattice constant a, against AlScN and GaScN films: 0.8% off on 13 values (mark 1%); the changes are 31% off; 9 of 9 go the right way. This met our marks.", "The ratio c/a, against AlScN, AlBN, GaScN and ZnMgO films: 0.9% off on 20 values (mark 1.5%); the changes are 33% off; 12 of 12 go the right way. This met our marks.", "The HSE06 gap, against AlScN, AlBN, AlYN and ZnMgO films: 12% off on 13 values (mark 10%); the changes are 39% off; 7 of 8 go the right way. This missed our marks.", "The dopant's share past which rock salt is lower than wurtzite, against where it first appears in films: 33% off on 4 values (mark 25%). This missed our marks. It's 49% against 35 to 40% in AlScN, 37% against 58% in ZnMgO, and 19% against 30% in AlCrN.", "Other dopants weren't checked, nor the effects of vacancies or strain.", "VASP's r²SCAN+rVV10 differs by 1% on 7 energies (of 339 meV per formula unit on average).", "In undoped crystals, on 33 energies (of 350 meV per formula unit on average), the differences from the RPA are 3% for r²SCAN+rVV10, 5% for r²SCAN, 9% for PBEsol, 6% for LDA and 4% for HSE06.", "A doped cell's stress-free phases are searched twice, the second time harder. So a lower form may remain.", "Another quasi-random arrangement of the dopants changed 36 energies between phases by 5% on average, and 27 meV per formula unit at most."], "energy_over_the_wurtzite_phase_meV_per_formula_unit": {"layered hexagonal (held flat)": {"r²SCAN+rVV10": 429.3, "r²SCAN": 435.3, "PBEsol": 408.3, "LDA": 424.5, "HSE06": 429.3, "methods_agree_on_the_sign": "yes"}, "rock salt": {"r²SCAN+rVV10": 796.6, "r²SCAN": 852.4, "PBEsol": 767.7, "LDA": 785.0, "HSE06": 857.9, "methods_agree_on_the_sign": "yes"}, "zinc blende": {"r²SCAN+rVV10": 24.8, "r²SCAN": 25.1, "PBEsol": 21.9, "LDA": 21.3, "HSE06": 30.7, "methods_agree_on_the_sign": "yes"}}, "lowest_of_these": {"r²SCAN+rVV10": "wurtzite", "r²SCAN": "wurtzite", "PBEsol": "wurtzite", "LDA": "wurtzite", "HSE06": "wurtzite"}, "changes": {"from": "GaN, stress-free", "the layered hexagonal (held flat) phase's energy over the wurtzite phase's, in meV per formula unit": {"r²SCAN+rVV10": -60.9, "r²SCAN": -60.1, "PBEsol": -59.8, "LDA": -62.5, "HSE06": -60.4, "methods_agree_on_the_sign": "yes"}, "the rock salt phase's energy over the wurtzite phase's, in meV per formula unit": {"r²SCAN+rVV10": -94.7, "r²SCAN": -94.7, "PBEsol": -92.8, "LDA": -95.6, "HSE06": -97.2, "methods_agree_on_the_sign": "yes"}, "the zinc blende phase's energy over the wurtzite phase's, in meV per formula unit": {"r²SCAN+rVV10": 11.1, "r²SCAN": 11.1, "PBEsol": 10.3, "LDA": 10.5, "HSE06": 11.8, "methods_agree_on_the_sign": "yes"}, "the wurtzite phase's gap, in eV": {"r²SCAN+rVV10": -0.16, "r²SCAN": -0.16, "PBEsol": -0.14, "LDA": -0.16, "HSE06": -0.15, "methods_agree_on_the_sign": "yes"}, "the wurtzite phase's last filled and first empty levels, in eV": {"HSE06": [0.08, -0.07]}}, "phases": {"wurtzite": {"search": "PET-MAD relaxed 51 starts, of which 51 kept this phase, and r²SCAN+rVV10 refined 2.", "r²SCAN+rVV10": {"a_A": 3.196, "c_A": 5.188, "c_over_a": 1.623, "mean_u": 0.3775, "least_and_most_buckling_of_a_column_A": [0.58, 0.66], "volume_per_cation_site_A3": 22.95, "by_element": {"Ga": {"coordination": 4.0, "bond_A": 1.946, "bader_charge_e": 1.67}, "Zn": {"coordination": 4.0, "bond_A": 2.024, "bader_charge_e": 1.11}, "Hf": {"coordination": 4.0, "bond_A": 2.036, "bader_charge_e": 2.34}, "N": {"coordination": 4.0, "bond_A": 1.952, "bader_charge_e": -1.67}}}, "r²SCAN": {"a_A": 3.204, "c_A": 5.199}, "PBEsol": {"a_A": 3.201, "c_A": 5.198}, "LDA": {"a_A": 3.171, "c_A": 5.153}, "gap_eV": {"r²SCAN+rVV10": 2.21, "r²SCAN": 2.2, "PBEsol": 1.75, "LDA": 1.97, "HSE06": 3.11}}, "layered hexagonal (held flat)": {"r²SCAN+rVV10": {"a_A": 3.322, "c_A": 4.706, "c_over_a": 1.417, "mean_u": 0.5, "least_and_most_buckling_of_a_column_A": [0.0, 0.0], "volume_per_cation_site_A3": 22.49, "by_element": {"Ga": {"coordination": 3.5, "bond_A": 1.941, "bader_charge_e": 1.7}, "Zn": {"coordination": 3.4, "bond_A": 2.002, "bader_charge_e": 1.14}, "Hf": {"coordination": 4.4, "bond_A": 2.075, "bader_charge_e": 2.38}, "N": {"coordination": 3.5, "bond_A": 1.948, "bader_charge_e": -1.71}}}, "r²SCAN": {"a_A": 3.323, "c_A": 4.749}, "PBEsol": {"a_A": 3.327, "c_A": 4.722}, "LDA": {"a_A": 3.298, "c_A": 4.672}, "gap_eV": {"r²SCAN+rVV10": 1.83, "r²SCAN": 1.79, "PBEsol": 1.35, "LDA": 1.61, "HSE06": 2.65}, "last_filled_and_first_empty_levels'_shifts_from_the_wurtzite_phase_eV": {"HSE06": [0.44, -0.03]}}, "rock salt": {"search": "PET-MAD relaxed 51 starts, of which 51 kept this phase, and r²SCAN+rVV10 refined 2.", "r²SCAN+rVV10": {"a_A": 4.235, "volume_per_cation_site_A3": 18.98, "by_element": {"Ga": {"coordination": 5.9, "bond_A": 2.108, "bader_charge_e": 1.75}, "Hf": {"coordination": 6.0, "bond_A": 2.169, "bader_charge_e": 2.46}, "Zn": {"coordination": 6.0, "bond_A": 2.194, "bader_charge_e": 1.21}, "N": {"coordination": 5.9, "bond_A": 2.114, "bader_charge_e": -1.76}}}, "r²SCAN": {"a_A": 4.243}, "PBEsol": {"a_A": 4.243}, "LDA": {"a_A": 4.206}, "gap_eV": {"r²SCAN+rVV10": 1.02, "r²SCAN": 1.0, "PBEsol": 0.43, "LDA": 0.45, "HSE06": 1.84}, "last_filled_and_first_empty_levels'_shifts_from_the_wurtzite_phase_eV": {"HSE06": [0.2, -1.07]}}, "zinc blende": {"search": "PET-MAD relaxed 51 starts, of which 51 kept this phase, and r²SCAN+rVV10 refined 2.", "r²SCAN+rVV10": {"a_A": 4.512, "volume_per_cation_site_A3": 22.97, "by_element": {"Ga": {"coordination": 4.0, "bond_A": 1.946, "bader_charge_e": 1.65}, "Hf": {"coordination": 4.0, "bond_A": 2.034, "bader_charge_e": 2.33}, "Zn": {"coordination": 4.0, "bond_A": 2.017, "bader_charge_e": 1.1}, "N": {"coordination": 4.0, "bond_A": 1.952, "bader_charge_e": -1.66}}}, "r²SCAN": {"a_A": 4.522}, "PBEsol": {"a_A": 4.52}, "LDA": {"a_A": 4.478}, "gap_eV": {"r²SCAN+rVV10": 1.63, "r²SCAN": 1.63, "PBEsol": 1.21, "LDA": 1.42, "HSE06": 2.55}, "last_filled_and_first_empty_levels'_shifts_from_the_wurtzite_phase_eV": {"HSE06": [0.37, -0.2]}}}, "r²SCAN+rVV10_structure_of_the_wurtzite_phase": {"cell_A": [[9.589, 0.0, 0.0], [0.0, 11.072, 0.0], [0.0, 0.0, 10.376]], "fractional_positions": {"Ga": "0.0004 0.0009 0.9995; 0.1669 0.2494 0.9990; 0.0010 0.1665 0.2501; 0.1635 0.4146 0.2467; 0.0010 0.9995 0.5003; 0.1659 0.2450 0.5008; 0.9999 0.1668 0.7496; 0.1649 0.4156 0.7529; 0.9991 0.5000 0.9994; 0.1655 0.7510 0.9994; 0.0042 0.6665 0.2516; 0.1662 0.9180 0.2514; 0.9959 0.4994 0.5024; 0.1635 0.7559 0.5014; 0.0004 0.6662 0.7496; 0.1672 0.9185 0.7505; 0.3326 0.0009 0.9990; 0.4995 0.2494 0.9988; 0.3321 0.1667 0.2513; 0.5010 0.4097 0.2466; 0.5016 0.2432 0.5014; 0.3345 0.1652 0.7490; 0.3341 0.4993 0.0009; 0.4973 0.7524 0.9951; 0.3289 0.6699 0.2475; 0.4976 0.9224 0.2518; 0.5004 0.7574 0.5041; 0.3315 0.6688 0.7521; 0.4986 0.9195 0.7498; 0.6669 0.0006 0.9994; 0.8333 0.2489 0.9990; 0.6673 0.1654 0.2499; 0.8366 0.4118 0.2505; 0.6672 0.9993 0.5003; 0.8336 0.2480 0.5007; 0.6652 0.1665 0.7490; 0.8325 0.4160 0.7500; 0.6657 0.4962 0.9950; 0.8365 0.7522 0.9954; 0.8362 0.9217 0.2513; 0.6721 0.4969 0.5055; 0.8360 0.7521 0.5037; 0.6671 0.6661 0.7506; 0.8338 0.9183 0.7497", "Zn": "0.3327 0.0012 0.5014; 0.5011 0.4139 0.7526", "Hf": "0.3342 0.4989 0.4973; 0.6668 0.6674 0.2466", "N": "0.0009 0.0017 0.1874; 0.1659 0.2500 0.1870; 0.9991 0.1655 0.4382; 0.1577 0.4134 0.4359; 0.0000 0.0007 0.6887; 0.1665 0.2504 0.6891; 0.0000 0.1669 0.9379; 0.1661 0.4171 0.9410; 0.9988 0.5008 0.1882; 0.1653 0.7508 0.1875; 0.9994 0.6653 0.4397; 0.1603 0.9155 0.4358; 0.9997 0.4995 0.6897; 0.1654 0.7513 0.6893; 0.0003 0.6661 0.9380; 0.1655 0.9165 0.9398; 0.3316 0.0010 0.1877; 0.5003 0.2458 0.1876; 0.3327 0.1737 0.4356; 0.5109 0.4122 0.4355; 0.3322 0.9992 0.6954; 0.5000 0.2439 0.6863; 0.3327 0.1672 0.9388; 0.4983 0.4161 0.9467; 0.3335 0.5003 0.1944; 0.4924 0.7547 0.1849; 0.3335 0.6750 0.4367; 0.5066 0.9159 0.4361; 0.3260 0.5039 0.6905; 0.4999 0.7503 0.6913; 0.3319 0.6666 0.9401; 0.5004 0.9179 0.9390; 0.6676 0.9993 0.1876; 0.8343 0.2481 0.1878; 0.6692 0.1648 0.4373; 0.8343 0.4148 0.4381; 0.6676 0.9990 0.6886; 0.8333 0.2497 0.6886; 0.6668 0.1665 0.9381; 0.8340 0.4157 0.9386; 0.6687 0.4926 0.1866; 0.8418 0.7546 0.1860; 0.6670 0.6660 0.4432; 0.8340 0.9161 0.4388; 0.6723 0.5029 0.6893; 0.8341 0.7512 0.6907; 0.6669 0.6669 0.9429; 0.8337 0.9179 0.9381"}}, "run_times": ["one phase's search with PET-MAD, and its r²SCAN+rVV10 relaxations in our DFT code, 6 runs (96 atoms): 115 to 213 s each on 4 vCPUs (AMD EPYC).", "one route's r²SCAN+rVV10 relaxations and elastic bands in our DFT code, with starts and steps from PET-MAD (96 atoms): 1,068 s on 4 vCPUs (AMD EPYC).", "r²SCAN+rVV10 single points in our DFT code, with a search for lower electronic states and Bader charges (96 atoms): 555 s on 8 vCPUs (AMD EPYC).", "the phases, bands and saddle relaxed again in r²SCAN, in our DFT code, with steps from PET-MAD (96 atoms): 863 s on 8 vCPUs (AMD EPYC).", "r²SCAN single points in our DFT code, with a search for lower electronic states (96 atoms): 345 s on 16 vCPUs (Intel Xeon).", "the phases, bands and saddle relaxed again in PBEsol, in our DFT code, with steps from PET-MAD (96 atoms): 630 s on 8 vCPUs (AMD EPYC).", "PBEsol single points in our DFT code, with a search for lower electronic states (96 atoms): 135 s on 16 vCPUs (AMD EPYC).", "the phases, bands and saddle relaxed again in LDA, in our DFT code, with steps from PET-MAD (96 atoms): 621 s on 8 vCPUs (AMD EPYC).", "LDA single points in our DFT code, with a search for lower electronic states (96 atoms): 119 s on 16 vCPUs (AMD EPYC).", "HSE06 single points in our DFT code, with a search for lower electronic states (96 atoms): 85 s on one H200."]}